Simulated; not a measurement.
{"formula": "BaNiCuZn", "space_group": "R3m", "property": "plasma frequency and Fermi velocity", "method": {"name": "r²SCAN", "program": "The DFT code and BoltzTraP2 26.3.1", "known_error": "In our tests on 28 metals, its plasma frequencies missed the measured ones by 13% in the median and were mostly too high, most of all in the magnets Fe and FeSn, at 1.7 and 2.6 times the measured."}, "notes": ["BoltzTraP2 interpolated the bands from 1887 irreducible k-points. The sums over the Fermi surface are at 300 K, without spin–orbit coupling. The plasma frequency is Drude's, unscreened. All electrons are taken to have one mean free path λ, which isn't calculated. Correlations that make electrons heavier are left out."], "values": {"plasma_frequency_eV": 3.82, "rms_fermi_velocity_1e5_m_per_s": 4.76, "resistivity_times_mean_free_path_1e-16_ohm_m2": 17.8, "lowest_plasma_frequency_eV": 2.19, "highest_plasma_frequency_eV": 4.42, "resistivity_times_mean_free_path_along_best_axis_1e-16_ohm_m2": 14.1, "resistivity_times_mean_free_path_along_worst_axis_1e-16_ohm_m2": 37.1}, "structure": {"cell": {"a": 4.245, "c": 16.437}, "sites": [["Ba", "3a", 0, 0, 0], ["Ni", "3a", 0, 0, 0.1835], ["Cu", "3a", 0, 0, 0.8153], ["Zn", "3a", 0, 0, 0.5044]], "relaxed_in": "r²SCAN", "starting_structure": "a calculated one from the Alexandria database"}, "ground_state": {"method": "r²SCAN", "program": "dft", "energy_above_hull_meV_per_atom": 10, "magnetic_order": "none"}, "notes_on_the_results": {"notes": ["The plasma frequency is 4.42 eV in the ab plane and 2.19 along c, with a root mean square of 3.82. On their own k-mesh, these sums have 0.53 states per eV and atom at the Fermi level.", "The resistivity times λ is 14.1 × 10⁻¹⁶ Ω m² in the ab plane and 37.1 along c, with a harmonic mean of 17.8."]}, "run_times": {"this_property": ["r²SCAN single point with band energies, 5 runs (4 atoms, 675 k-points): from 19 s (bands at 133 k-points) to 31 s (bands at 320 k-points) on 4 vCPUs (AMD EPYC), summing to 2.2 min.", "r²SCAN single point with band energies, 2 runs (4 atoms, 675 k-points): 11 s (bands at 786 k-points) and 18 s (bands at 1,887 k-points) on 16 vCPUs (AMD EPYC).", "BoltzTraP2, band interpolation and Boltzmann transport, 4 runs (4 atoms, 3 bands): from 5 s (133 irreducible k-points) to 25 s (1,887 irreducible k-points) on 4 vCPUs (AMD EPYC), summing to 45 s.", "Together these used 20 vCPU-minutes."]}}